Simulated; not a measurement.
{"formula": "Ru2SnGe", "space_group": "P4/mmm", "property": "electric field gradients and quadrupole couplings", "method": {"name": "r²SCAN", "program": "dft", "known_error": "In our tests on 74 crystals, 83 quadrupole couplings of various elements lay typically 10% from the measured ones, and within 25% four times in five, though small ones can be far off."}, "notes": ["The gradients are for atoms at rest. Vzz is the tensor's principal value of largest size. A coupling is the size of eQVzz/h, for the isotope's tabulated quadrupole moment Q (Stone, IAEA, INDC(NDS)-0833, 2021).", "Spin–orbit coupling is left out, which can move the gradients at and beside Sn. In our tests it moved some heavy elements' by next to nothing, and Bi's in Bi₂Se₃ by over half."], "caution": "Some of these results are doubtful; see the notes after them.", "structure": {"cell": {"a": 3.094, "c": 6.302}, "sites": [["Ru", "2g", 0, 0, 0.2686], ["Sn", "1c", 0.5, 0.5, 0], ["Ge", "1d", 0.5, 0.5, 0.5]], "relaxed_in": "r²SCAN", "starting_structure": "a calculated one from the Alexandria database"}, "values": {"sites": {"Ru": {"Vzz_1e21_V_per_m2": 0.74, "asymmetry": 0.0, "isotope": "101Ru", "quadrupole_coupling_size_MHz": 8.22, "highest_NQR_line_MHz": 2.47}, "Sn": {"Vzz_1e21_V_per_m2": -1.69, "asymmetry": 0.0}, "Ge": {"Vzz_1e21_V_per_m2": -0.58, "asymmetry": 0.0, "Vzz_axis": "along c", "isotope": "73Ge", "quadrupole_coupling_size_MHz": 2.76, "highest_NQR_line_MHz": 0.46}}}, "ground_state": {"method": "r²SCAN", "program": "dft", "energy_above_hull_meV_per_atom": 92, "magnetic_order": "none"}, "notes_on_the_results": {"notes": ["By Löwdin's projections, Ge's p orbital along the axis of Vzz holds 0.90 electrons, and the two across it 0.87 each on average. These counts move charge from anions to cations, so they compare only between sites with like neighbours, and to about 0.03 electron. In our tests an imbalance of under 0.2 electron followed the gradient poorly.", "At Ru and Sn, a coarser mesh of k-points may change the gradient by up to a quarter, or by 0.04 × 10²¹ V/m² where it is small."]}, "run_times": {"this_property": ["r²SCAN single point with electric field gradients (4 atoms, 16,224 k-points): 9 s on 16 vCPUs (AMD EPYC).", "r²SCAN single point with electric field gradients (4 atoms, 6,084 k-points): 31 s on 4 vCPUs (Intel Xeon).", "r²SCAN single point (4 atoms, 3,388 k-points): 33 s on 4 vCPUs (Intel Xeon).", "Together these used 6.7 vCPU-minutes."]}}